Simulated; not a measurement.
{"formula": "Tb3Pd7P4", "space_group": "C2/m", "property": "surface energy and work function", "of": {"face": "(1 1 2)", "termination": "PdP, with P at 0.21 Å beneath it as cut"}, "method": {"name": "r²SCAN on a slab", "program": "our DFT code", "known_error": "In our r²SCAN tests, work functions were 0.2 eV too low on average and up to 0.7 (37 faces of 16 crystals), and five elements' mean surface energies within 21% of measurement; compounds' are untested."}, "notes": ["The surface stress is rough: in our test on one face of a metal, it went from 0.8 to 1.9 N/m with the mesh and the thickness.", "The cut breaks 17.0 Tb–Pd (3.01 to 3.48 Å), 10.6 Pd–P (2.43 to 2.64 Å), 8.5 Pd–Pd (2.78 to 2.91 Å) and 6.4 Tb–P (2.93 to 2.98 Å) bonds per nm², for the two new faces together.", "The slab is bare and stoichiometric. A learned potential (PET-OMat) chose its cut and starting positions, from which r²SCAN relaxed it. A reconstruction may have been missed, and no other thickness was tried.", "The remaining notes are on the crystal's structure and ground state.", "Tb is calculated as trivalent, with its 4f electrons held in the core, so their moment and levels are left out. Its PAW file is pslibrary's, regenerated with an added f projector that was set by agreement with VASP."], "values": {"surface_energy_J_per_m2": 1.19, "work_function_eV": 4.21, "tensile_surface_stress_averaged_over_directions_N_per_m": 1.5, "outer_atoms_move_out_from_slab_middle_A": {"Pd": -0.22, "P": -0.09}}, "structure": {"cell": {"a": 15.342, "b": 3.994, "c": 9.37, "beta": 125.7}, "sites": [["Tb", "2a", 0, 0, 0], ["Tb", "4i", 0.3197, 0, 0.3236], ["Pd", "2c", 0, 0, 0.5], ["Pd", "4i", 0.1671, 0, 0.4193], ["Pd", "4i", 0.3044, 0, 0.9698], ["Pd", "4i", 0.4906, 0, 0.7161], ["P", "4i", 0.1057, 0, 0.8193], ["P", "4i", 0.3412, 0, 0.7466]], "relaxed_in": "r²SCAN", "starting_structure": "a calculated one from the Materials Project", "slab": {"atoms": 70, "thickness_A": 12.4, "surface_cell": {"a": 7.93, "b": 12.31, "gamma": 74.6}}}, "ground_state": {"method": "r²SCAN", "program": "our DFT code", "energy_above_hull_meV_per_atom": 1, "magnetic_order_without_4f_moments": "none"}, "run_times": {"this_property": ["The learned potential PET-OMat, first guess at the structure, which DFT may not use (14 atoms): 12 s on 4 vCPUs (AMD EPYC).", "The learned potential PET-OMat, screening and relaxations of candidate slabs, 3 runs (at most 112 atoms): from 45 s (1 face) to 7.3 min (14 faces) on 16 vCPUs (AMD EPYC), summing to 9.7 min.", "Our DFT code, r²SCAN relaxation in a fixed cell, 4 runs (cell with vacuum): from 61 s (28 atoms, 50 k-points, 5 steps) to 2.1 min (70 atoms, 15 k-points, 5 steps) on 16 vCPUs (AMD EPYC), summing to 6.3 min.", "Our DFT code, r²SCAN single point, 8 runs: from 51 s (14 atoms, 882 k-points) to 2.4 min (28 atoms, 504 k-points) on 16 vCPUs (AMD EPYC), summing to 12 min.", "Together these used 7.4 vCPU-hours.", "These runs were for 4 cuts of its faces together."]}}